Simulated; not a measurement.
{"property": "how strain changes a hop's barrier", "host": "β-Si3N4", "formula": "Si3N4", "defect": "an interstitial P", "symbol": "P_i", "method": "Plane-wave PAW DFT, in a supercell of 168 sites with one k-point away from Γ, Gaussian smearing of 0.01 eV and no symmetry, at 0 K and without vibrations, dispersion or spin–orbit coupling. The starts are the lowest form and the highest saddle of the lowest path for long-range travel that a search with elastic bands had found in r²SCAN, without strain and with an older build. r²SCAN relaxed the atoms to 0.005 eV/Å without strain, and to 0.01 at each strain of the series. The saddle, to twice those forces, came from a minimum-mode search that tested its curvature and order once but not its ends, and was mostly followed by relaxations across that mode and our own Newton steps along it. HSE06 and PBEsol each moved the atoms again, without strain. Each method has its own lattice and elastic constants, and its cutoff's middle is 570 eV in r²SCAN, 510 eV in HSE06 and 510 eV in PBEsol. Each relaxed cell was searched for lower electronic states. A strained one starts from the unstrained structure and magnetic order, so another form may come lower under strain. Dipoles come from the stress less the perfect supercell's, averaged over the defect's own symmetry. Charged formation energies have Kumagai and Oba's correction, with r²SCAN's static permittivity and its slope in the strain. Their dipoles take the band edge's own slope, in place of the program's estimated offset. A barrier is a plain difference of energies.", "known_error": "This kind missed its check against measurements. The main methods missed five measured migration volumes, all small, by 93% of their mean size on average. Only one was in a host with a gap, germanium, where r²SCAN has the right sign but over twice the size. No saddle's anisotropy was checked. A migration volume can depend on the supercell's size, mostly in oxides and Ge. In r²SCAN a larger supercell changed 13 of 77 migration volumes by over 10% and 0.5 Å³, with a median of 19% among those. Ten of them were among the 32 in oxides, and two among the five in Ge.", "definitions": "Strain and stress are positive in tension. The conventional cell's a lies along x and its b in the plane of x and y, and tensors are listed as xx, yy, zz, yz, xz and xy. The elastic dipole is minus the formation energy's slope in the strain, with the atoms' chemical potentials fixed. The relaxation volume is that energy's slope in the pressure, where 1 Å³ is 6.24 meV/GPa. It's the crystal's change of volume at a fixed number of sites. An atom's listed neighbours are only its nearest, and may leave out bonds that are over about a tenth longer. A charged defect's values depend on where its electrons go, and have the Fermi level tied to the valence band's top unless they name the conduction band. Where a strain splits either edge, dipoles and slopes take its mean. The barrier is the saddle's energy over the lowest form's, which needn't lie beside it, and leaves out the defect's formation. The migration dipole is the saddle's less the mean over the lowest form's orientations, and a positive migration volume means that pressure raises the barrier. Under biaxial strain the crystal is a film on the named plane with a free face, and under uniaxial stress a bar along the named direction with free sides, both by linear elasticity. Slopes are for the printed orientation under each equivalent plane or direction. The series takes at each sign the one that lowers the energy most, as if the defect could turn, and does so for the form and the saddle separately, so it gives the easiest copy of this hop, which needn't be enough for long-range travel. The barrier's slopes hold only while a strain splits the lowest form's orientations by less than kT.", "notes": ["This charge needn't be the stable one at a given Fermi level.", "Without strain, one such path runs only along one line, or any equivalent one, and the search found none as low that spreads further."], "host_crystal": {"space_group": "P6_3/m", "a_b_c_Å": {"r²SCAN": [7.605, 7.605, 2.906], "HSE06": [7.598, 7.598, 2.903], "PBEsol": [7.624, 7.624, 2.91]}, "volume_per_atom_Å3": {"r²SCAN": 10.4, "HSE06": 10.36, "PBEsol": 10.46}, "bulk_modulus_GPa": {"r²SCAN": 254, "HSE06": 257, "PBEsol": 241}, "elastic_constants_in_r²SCAN_GPa": {"C11": 436, "C12": 197, "C13": 113, "C33": 569, "C44": 109, "C66": 120}, "band_gap_eV": {"r²SCAN": 4.99, "HSE06": 5.78, "PBEsol": 4.18}, "gap_under_pressure_meV_per_GPa": {"r²SCAN": 14.4, "HSE06": 13.8, "PBEsol": 13.3}}, "lowest_form": {"charge": -1, "net_spin_μB": 0, "structure_in_r²SCAN": {"point_group_within_0.1_Å": "m", "in_words": "One P lies between the sites, with 1 N at 2.00 Å and 1 Si at 2.25 Å. The host's other largest moves are N by 0.33 Å and N by 0.33 Å.", "nearest_atoms_Å": ["P 0.00 0.00 0.00", "N -1.02 1.73 0.00", "Si 1.98 1.07 0.00", "N 1.46 1.85 1.55", "N 1.46 1.85 -1.55"]}, "Bader_charges_and_volumes_in_r²SCAN": "P -0.74 e and 21.8 Å³; the perfect host's N -2.41 e and 15.9 Å³; the perfect host's Si +3.22 e and 3.1 Å³", "elastic_dipole_eV": {"r²SCAN": [7.6, 6.8, 9.1, 0.0, 0.0, -1.6], "HSE06": [7.0, 5.6, 9.0, 0.0, 0.0, -1.8], "PBEsol": [5.8, 4.4, 8.5, 0.0, 0.0, -1.5]}, "relaxation_volume_Å3": {"r²SCAN": 4.9, "HSE06": 4.5, "PBEsol": 4.1}, "relaxation_volume_with_the_Fermi_level_at_the_conduction_band_Å3": {"r²SCAN": 2.6, "HSE06": 2.2, "PBEsol": 1.9}}, "saddle": {"charge": -1, "net_spin_μB": 0, "structure_in_r²SCAN": {"point_group_within_0.1_Å": "1", "in_words": "One P lies between the sites, with 1 N at 2.31 Å, 1 N at 2.51 Å and 3 Si at 2.57 to 2.72 Å. The host's other largest moves are N by 0.36 Å and N by 0.32 Å.", "nearest_atoms_Å": ["P 0.00 0.00 0.00", "N -1.30 -1.79 -0.66", "N 1.33 2.01 0.70", "Si 2.25 -1.02 0.69", "Si -2.19 -1.35 0.81", "Si 0.28 -2.62 -0.69", "N 1.15 -2.40 0.79", "N 2.69 -0.08 -0.77"]}, "Bader_charges_and_volumes_in_r²SCAN": "P -0.67 e and 21.6 Å³", "elastic_dipole_eV": {"r²SCAN": [-2.3, 11.1, 6.9, -1.8, -5.5, -2.1], "HSE06": [-3.3, 9.7, 6.5, -1.8, -5.4, -2.4], "PBEsol": [-4.3, 8.1, 6.8, -1.7, -5.0, -2.1]}, "relaxation_volume_Å3": {"r²SCAN": 3.3, "HSE06": 2.7, "PBEsol": 2.3}, "relaxation_volume_with_the_Fermi_level_at_the_conduction_band_Å3": {"r²SCAN": 1.0, "HSE06": 0.4, "PBEsol": 0.2}}, "hop": {"largest_moves_between_its_ends": "P by (-0.8, -0.3, -1.4) Å", "barrier_eV": {"r²SCAN": 0.74, "HSE06": 0.72, "PBEsol": 0.59}, "migration_dipole_eV": {"r²SCAN": [-9.5, 3.9, -2.2, -1.8, -5.5, -2.1], "HSE06": [-9.5, 3.4, -2.4, -1.8, -5.4, -2.4], "PBEsol": [-9.4, 3.1, -1.7, -1.7, -5.0, -2.1]}, "migration_volume_Å3": {"r²SCAN": -1.7, "HSE06": -1.8, "PBEsol": -1.8}, "slopes_of_the_barrier": {"meV_per_%_of_biaxial_strain": {"(0 0 1)": {"r²SCAN": 47, "HSE06": 51, "PBEsol": 56}}, "meV_per_%_of_strain_under_uniaxial_stress": {"[1 0 0]": {"r²SCAN": 109, "HSE06": 107, "PBEsol": 105}, "[1 1 0]": {"r²SCAN": -8, "HSE06": -1, "PBEsol": -3}, "[0 1 0]": {"r²SCAN": -60, "HSE06": -61, "PBEsol": -54}}}, "classical_rates_with_an_assumed_prefactor_of_1e13_per_s": {"at_400_°C": {"log10_of_hops_per_s": {"r²SCAN": 7.4, "HSE06": 7.6, "PBEsol": 8.6}, "factor_at_1_GPa_of_pressure": {"r²SCAN": 1.2, "HSE06": 1.2, "PBEsol": 1.2}, "range_of_the_methods_in_decades": 1.2}, "at_1000_°C": {"log10_of_hops_per_s": {"r²SCAN": 10.1, "HSE06": 10.1, "PBEsol": 10.7}, "factor_at_1_GPa_of_pressure": {"r²SCAN": 1.1, "HSE06": 1.1, "PBEsol": 1.1}, "range_of_the_methods_in_decades": 0.6}}}, "agreement_of_the_methods": "Each of the defect's volumes and slopes has 3 methods. Of the 8 that aren't close to zero, they agree on every sign, and their range is a median 16% of the largest size.", "series_in_r²SCAN": {"hydrostatic_pressure": {"volume_change_%": [-1.5, 0.0, 1.5], "pressure_GPa": [3.93, 0.0, -3.69], "lowest_form": {"mean_distance_from_P_to_its_1_nearest_N_Å": [2.001, 2.005, 2.008]}, "saddle": {"mean_distance_from_P_to_its_2_nearest_N_Å": [2.394, 2.409, 2.424]}, "barrier_eV": [0.705, 0.745, 0.784]}, "biaxial_strain_on_(0 0 1)": {"strain_%": [-2.0, -1.0, 0.0, 1.0, 2.0], "stress_GPa": [-12.22, -6.0, 0.0, 5.76, 11.26], "volume_change_per_unit_strain": 1.6, "lowest_form": {"mean_distance_from_P_to_its_1_nearest_N_Å": [1.986, 1.995, 2.005, 2.014, 2.024]}, "saddle": {"mean_distance_from_P_to_its_2_nearest_N_Å": [2.358, 2.383, 2.409, 2.435, 2.46]}, "barrier_eV": [0.632, 0.693, 0.745, 0.789, 0.827]}, "uniaxial_stress_along_[1 0 0]_unless_another_is_named": {"strain_%": [-1.0, 0.0, 1.0], "stress_GPa": [-3.38, 0.0, 3.43], "volume_change_per_unit_strain": 0.46, "lowest_form": {"direction": ["[1 1 0]", null, "[0 1 0]"], "mean_distance_from_P_to_its_1_nearest_N_Å": [1.999, 2.005, 2.011]}, "saddle": {"direction": ["[1 0 0]", null, "[0 1 0]"], "mean_distance_from_P_to_its_2_nearest_N_Å": [2.4, 2.409, 2.4]}, "barrier_eV": [0.654, 0.745, 0.696]}}, "run_times": ["r²SCAN relaxation and search for lower states of the perfect supercell, in the DFT code (168 atoms): 95 s on 8 vCPUs (AMD EPYC).", "r²SCAN relaxation and search for lower states, in the DFT code (169 atoms): 151 s on 8 vCPUs (AMD EPYC).", "r²SCAN relaxations and searches for lower states under strain of the perfect supercell, in the DFT code, 5 runs (168 atoms): 158 to 314 s each on 8 vCPUs (AMD EPYC).", "r²SCAN relaxations and searches for lower states under strain, in the DFT code (169 atoms): 702 s on 8 vCPUs (AMD EPYC).", "r²SCAN saddle search and search for lower states, in the DFT code (169 atoms): 652 s on 8 vCPUs (AMD EPYC).", "r²SCAN saddle searches and searches for lower states under strain, in the DFT code (169 atoms): 1,182 s on 8 vCPUs (AMD EPYC).", "HSE06 relaxation and search for lower states of the perfect supercell, in the DFT code (168 atoms): 25 s on one H200.", "HSE06 relaxation and search for lower states, in the DFT code (169 atoms): 27 s on one H200.", "HSE06 saddle search and search for lower states, in the DFT code (169 atoms): 31 s on one H200.", "PBEsol relaxation and search for lower states of the perfect supercell, in the DFT code (168 atoms): 61 s on 8 vCPUs (AMD EPYC).", "PBEsol relaxation and search for lower states, in the DFT code (169 atoms): 70 s on 8 vCPUs (AMD EPYC).", "PBEsol saddle search and search for lower states, in the DFT code (169 atoms): 437 s on 8 vCPUs (AMD EPYC)."]}